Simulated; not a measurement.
{"material": "Au₃In on 3C-SiC(110)", "family": "contacts to silicon carbide", "design": {"semiconductor": "3C-SiC", "face": "(110)", "contact": "Au3In"}, "name": "Au₃In on 3C-SiC(110)", "semiconductor": "3C-SiC", "semiconductor_face": "(110)", "contact": "Au3In", "contact_structure": "relaxed from COD 1510500", "contact_space_group": "Pmmn", "spin": "none, so any magnetic order is left out", "terminating_element": null, "segregated_element": null, "method": "Periodic cells of alternating semiconductor and contact, each with two interfaces and its own orientation of the contact, which takes the strain. The learned potential PET-MAD chose each cell's endings and arrangement. Our DFT code then relaxed all but the semiconductor's middle in r²SCAN (PAW, 480 eV). A barrier joins r²SCAN's Fermi level to the bulk's HSE06 band edges through the electrostatic potential in that middle, with spin–orbit coupling in the valence edge. It and the interface energy are means of the cell's two interfaces. The interface energy is against the bulk semiconductor and the strained contact, whose strain energy is the learned potential's, at the chemical potentials given, which are in the middle of any range that is left free, and against the pure element for any added atoms. That with no reservoir has each cell at the potentials that favour it least, of those that the two crystals allow. A relaxation has settled once its forces are under 0.12 eV/Å and the next step promises under 0.03 eV, or once they are under 0.35 eV/Å and two steps have gained under 0.03 eV.", "check_against_measurements": {"summary": "This method failed its comparison with measurements on such contacts. Against 8 published barriers of cleanly laid or reacted contacts on bare 6H-SiC, it was 0.39 eV off (root mean square), and 0.18 eV too high on average. Seven more, on oxygen-covered 3C-SiC, were 0.71 eV too low. Over all 15, the difference between two contacts was 0.51 eV off, which is worse than the 0.41 eV of predicting none, and had the right sign in only 12 of 23 pairs that differ by 0.2 eV or more. Most compounds, and interface energies, are unchecked. The calculated gaps are 0.11 to 0.14 eV under the measured ones in Hara's thesis (Kyoto University). So these values are this method's, and aren't known to be a real contact's.", "properties": {}}, "notes": ["with one cell, the barrier is that of the arrangement found, and another search could give a different one", "every interface is clean and at 0 K; the search lets the outer 3 to 4 Å of each crystal mix, which for a reactive metal can take up most or all of the contact, as that may be only 11 Å thick", "the search is short and can miss the lowest arrangement, and the barriers have no image lowering or band bending", "the k-mesh is shifted to leave out the zone's centre, so states at a band's very edge aren't sampled; a negative barrier means that the Fermi level lies in the band, and its size is rough", "VASP supplied the band edges' small steps from the k-mesh to the true extrema, and the spin–orbit shift"], "electron_barrier_eV": 0.68, "hole_barrier_eV": 1.54, "hse06_band_gap_eV": 2.22, "interface_energy_J_per_m2": 1.92, "interface_energy_with_no_reservoir_J_per_m2": 2.03, "values_are": "means over the cells", "cells_without_a_result": 0, "barrier_standard_error_eV": 0.27, "barrier_standard_error_is": "from the 0.27 eV by which such a contact's cells usually scatter", "chemical_potentials_against_the_elements_eV": {"Si": -0.36, "C": -0.36, "Au": -0.1, "In": -0.29}, "cells": [{"contact_face": "(110)", "contact_strains_percent": [3.4, -1.6], "area_angstrom2": 40.2, "formula": "C42Au18In8Si42", "electron_barrier_eV": 0.68, "hole_barrier_eV": 1.54, "interface_energy_J_per_m2": 1.92, "k_mesh": [6, 4, 1], "largest_force_eV_per_angstrom": 0.067, "relaxation_settled": true, "thickest_mixed_layer_angstrom": 0.0, "contact_atoms": 26, "contact_atoms_over_3.6_angstrom_from_the_semiconductors": 14, "structure_from_the_learned_potential": {"lattice_angstrom": [[3.079, 4.354, 0.0], [-6.157, 4.354, 0.0], [-1.531, 2.493, 34.443]], "species": ["Au", "Au", "Au", "Au", "Au", "In", "In", "Au", "Si", "Si", "C", "C", "Si", "C", "C", "C", "Si", "Si", "C", "Si", "Si", "C", "Si", "C", "Si", "C", "Si", "C", "Si", "C", "Si", "C", "Si", "C", "Si", "C", "Si", "C", "Si", "C", "Si", "C", "Si", "C", "Si", "C", "Si", "C", "Si", "C", "Si", "C", "Si", "C", "Si", "C", "Si", "C", "Si", "C", "Si", "C", "Si", "C", "Si", "C", "Si", "C", "Si", "Si", "Si", "C", "C", "C", "C", "C", "Si", "C", "Si", "Si", "C", "Si", "Si", "Si", "C", "C", "Si", "C", "C", "C", "Si", "Si", "Au", "In", "In", "Au", "Au", "Au", "Au", "Au", "In", "In", "Au", "Au", "Au", "Au", "Au", "Au", "In", "In"], "cartesian_positions_angstrom": [[-3.331, 7.905, -13.003], [-1.165, 4.329, -12.964], [-1.634, 1.805, -11.903], [-1.603, 6.527, -11.192], [-4.558, 6.267, -10.994], [-2.777, 4.12, -10.512], [2.943, 4.388, -10.295], [0.168, 4.696, -10.006], [-1.511, 6.61, -8.49], [1.53, 2.234, -8.458], [-3.051, 3.271, -8.435], [-0.034, 3.216, -8.426], [-1.579, 2.179, -8.402], [-3.079, 7.596, -8.391], [-1.529, 5.452, -6.969], [-4.62, 5.433, -6.959], [-3.066, 4.374, -6.948], [-0.015, 4.336, -6.925], [1.533, 5.412, -6.909], [0.003, -0.007, -6.91], [-1.534, 6.537, -5.398], [-3.075, 3.276, -5.399], [-4.618, 6.531, -5.392], [-3.077, 7.615, -5.378], [-1.543, 2.179, -5.38], [-0.004, 3.261, -5.382], [-3.079, 4.354, -3.848], [-1.539, 5.442, -3.848], [-6.157, 4.354, -3.848], [-4.618, 5.442, -3.848], [0.0, 4.354, -3.848], [-1.539, 1.088, -3.848], [-1.539, 6.531, -2.309], [-3.079, 3.265, -2.309], [-4.618, 6.531, -2.309], [-3.079, 7.619, -2.309], [-1.539, 2.177, -2.309], [0.0, 3.265, -2.309], [-3.079, 4.354, -0.77], [-1.539, 5.442, -0.77], [-6.157, 4.354, -0.77], [-4.618, 5.442, -0.77], [0.0, 4.354, -0.77], [-1.539, 1.088, -0.77], [-1.539, 6.531, 0.77], [-3.079, 3.265, 0.77], [-4.618, 6.531, 0.77], [-3.079, 7.619, 0.77], [-1.539, 2.177, 0.77], [0.0, 3.265, 0.77], [-3.079, 4.354, 2.309], [-1.539, 5.442, 2.309], [-6.157, 4.354, 2.309], [-4.618, 5.442, 2.309], [0.0, 4.354, 2.309], [-1.539, 1.088, 2.309], [-1.539, 6.531, 3.848], [-3.079, 3.265, 3.848], [-4.618, 6.531, 3.848], [-3.079, 7.619, 3.848], [-1.539, 2.177, 3.848], [0.0, 3.265, 3.848], [-3.077, 4.353, 5.393], [-1.539, 5.444, 5.39], [-6.157, 4.352, 5.393], [-4.617, 5.44, 5.387], [-0.001, 4.353, 5.387], [-1.54, 1.086, 5.387], [1.54, 2.172, 6.927], [-1.54, 2.172, 6.927], [-1.538, 6.532, 6.933], [-0.002, 3.26, 6.924], [-3.08, 7.618, 6.94], [-3.076, 3.265, 6.939], [-4.615, 5.437, 8.464], [-1.546, 1.079, 8.463], [-0.004, 4.348, 8.46], [-1.536, 5.45, 8.476], [-3.073, 4.359, 8.481], [-0.0, -0.001, 8.484], [-0.005, 3.227, 9.989], [-4.612, 6.52, 10.007], [-1.555, 2.15, 10.012], [-1.53, 6.55, 10.02], [-3.068, 3.268, 10.046], [-3.082, 7.61, 10.05], [-0.041, 4.34, 11.485], [-4.617, 5.414, 11.487], [-1.515, 5.439, 11.498], [1.503, 5.389, 11.523], [-3.052, 4.431, 11.554], [-0.008, 0.052, 11.565], [-1.34, 2.572, 13.086], [1.334, 2.12, 13.478], [-1.091, 6.374, 13.472], [-2.982, 8.309, 14.063], [-3.103, 4.399, 14.331], [-0.153, 4.16, 15.018], [-1.024, 1.358, 15.97], [-2.057, 6.402, 16.106], [-2.672, 3.518, 16.952], [1.452, 2.779, 16.878], [-0.189, 5.041, 17.852], [-5.334, 4.354, 17.769], [-2.885, 5.821, 18.79], [-0.825, 2.224, 18.775], [-3.57, 3.048, 19.71], [1.604, 3.732, 19.675], [-5.173, 5.311, 20.634], [-1.008, 4.496, 20.694]]}, "structure_relaxed_in_r2scan": {"lattice_angstrom": [[3.079, 4.354, 0.0], [-6.157, 4.354, 0.0], [-1.564, 2.511, 34.373]], "species": ["Au", "Au", "Au", "Au", "Au", "In", "In", "Au", "Si", "Si", "C", "C", "Si", "C", "C", "C", "Si", "Si", "C", "Si", "Si", "C", "Si", "C", "Si", "C", "Si", "C", "Si", "C", "Si", "C", "Si", "C", "Si", "C", "Si", "C", "Si", "C", "Si", "C", "Si", "C", "Si", "C", "Si", "C", "Si", "C", "Si", "C", "Si", "C", "Si", "C", "Si", "C", "Si", "C", "Si", "C", "Si", "C", "Si", "C", "Si", "C", "Si", "Si", "Si", "C", "C", "C", "C", "C", "Si", "C", "Si", "Si", "C", "Si", "Si", "Si", "C", "C", "Si", "C", "C", "C", "Si", "Si", "Au", "In", "In", "Au", "Au", "Au", "Au", "Au", "In", "In", "Au", "Au", "Au", "Au", "Au", "Au", "In", "In"], "cartesian_positions_angstrom": [[-3.34, 7.908, -12.956], [-1.113, 4.328, -12.903], [-1.664, 1.792, -11.914], [-1.609, 6.573, -11.212], [-4.541, 6.216, -10.977], [-2.739, 4.103, -10.509], [2.887, 4.408, -10.274], [0.097, 4.716, -10.002], [-1.515, 6.608, -8.488], [1.53, 2.236, -8.47], [-3.052, 3.263, -8.439], [-0.028, 3.226, -8.423], [-1.564, 2.197, -8.392], [-3.074, 7.594, -8.393], [-1.534, 5.452, -6.962], [-4.617, 5.432, -6.958], [-3.067, 4.37, -6.944], [-0.017, 4.341, -6.926], [1.536, 5.412, -6.91], [0.006, -0.007, -6.912], [-1.537, 6.536, -5.399], [-3.077, 3.274, -5.394], [-4.617, 6.532, -5.398], [-3.076, 7.616, -5.374], [-1.543, 2.18, -5.382], [-0.003, 3.261, -5.379], [-3.079, 4.354, -3.848], [-1.539, 5.442, -3.848], [-6.157, 4.354, -3.848], [-4.618, 5.442, -3.848], [0.0, 4.354, -3.848], [-1.539, 1.088, -3.848], [-1.539, 6.531, -2.309], [-3.079, 3.265, -2.309], [-4.618, 6.531, -2.309], [-3.079, 7.619, -2.309], [-1.539, 2.177, -2.309], [0.0, 3.265, -2.309], [-3.079, 4.354, -0.77], [-1.539, 5.442, -0.77], [-6.157, 4.354, -0.77], [-4.618, 5.442, -0.77], [0.0, 4.354, -0.77], [-1.539, 1.088, -0.77], [-1.539, 6.531, 0.77], [-3.079, 3.265, 0.77], [-4.618, 6.531, 0.77], [-3.079, 7.619, 0.77], [-1.539, 2.177, 0.77], [0.0, 3.265, 0.77], [-3.079, 4.354, 2.309], [-1.539, 5.442, 2.309], [-6.157, 4.354, 2.309], [-4.618, 5.442, 2.309], [0.0, 4.354, 2.309], [-1.539, 1.088, 2.309], [-1.539, 6.531, 3.848], [-3.079, 3.265, 3.848], [-4.618, 6.531, 3.848], [-3.079, 7.619, 3.848], [-1.539, 2.177, 3.848], [0.0, 3.265, 3.848], [-3.077, 4.354, 5.394], [-1.539, 5.446, 5.391], [-6.158, 4.354, 5.394], [-4.617, 5.442, 5.386], [-0.002, 4.353, 5.388], [-1.541, 1.087, 5.386], [1.54, 2.174, 6.928], [-1.54, 2.173, 6.928], [-1.539, 6.534, 6.934], [-0.002, 3.261, 6.925], [-3.08, 7.62, 6.942], [-3.076, 3.266, 6.94], [-4.615, 5.442, 8.462], [-1.546, 1.083, 8.462], [-0.004, 4.351, 8.463], [-1.536, 5.45, 8.473], [-3.076, 4.362, 8.485], [-0.0, 0.005, 8.49], [-0.003, 3.232, 9.989], [-4.613, 6.527, 10.004], [-1.555, 2.158, 10.015], [-1.532, 6.551, 10.018], [-3.072, 3.273, 10.048], [-3.081, 7.614, 10.051], [-0.034, 4.35, 11.488], [-4.618, 5.429, 11.49], [-1.518, 5.434, 11.498], [1.509, 5.4, 11.52], [-3.064, 4.443, 11.557], [-0.005, 0.063, 11.572], [-1.341, 2.563, 13.105], [1.327, 2.131, 13.485], [-1.097, 6.35, 13.472], [-2.968, 8.305, 14.044], [-3.113, 4.383, 14.315], [-0.128, 4.163, 15.023], [-0.986, 1.377, 15.925], [-2.064, 6.358, 16.08], [-2.67, 3.496, 16.935], [1.46, 2.8, 16.901], [-0.213, 4.995, 17.885], [-5.297, 4.357, 17.688], [-2.855, 5.881, 18.783], [-0.85, 2.147, 18.726], [-3.567, 3.081, 19.668], [1.581, 3.714, 19.72], [-5.161, 5.325, 20.528], [-1.028, 4.476, 20.653]]}}], "notes_on_the_results": {"notes": ["the search could add or remove atoms at the chemical potentials given, as if from a reservoir, and the interface energy includes what that gained; had the two crystals been their only source, with pure elements left over, the same cells would give 2.03 J/m², or less if those elements reacted in turn"]}, "run_times": ["structure search with the learned potential PET-MAD (110 atoms): 758 s on 16 vCPUs (AMD EPYC).", "r²SCAN relaxation in our DFT code (110 atoms): 141 s on 16 vCPUs (Intel Xeon).", "r²SCAN single point in our DFT code (110 atoms): 209 s on 16 vCPUs (AMD EPYC)."]}